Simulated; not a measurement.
{"formula": "Y4SiSe2S", "space_group": "P2/m", "property": "electron–phonon coupling and superconductivity", "method": {"name": "Harmonic phonons and their coupling to the electrons by linear response in r²SCAN, without spin–orbit coupling, and then the isotropic Eliashberg equations, with an assumed μ* of 0.13, the conventional value (arXiv:cond-mat/9604124), which we take at the phonons' root mean square energy", "program": "dft", "known_error": "In our tests on 39 superconductors it gave 0.3 to 5.5 times the measured transition temperature, and typically 1.3 times, on 20 its λ was typically 1.5 times the value inferred from experiment, and a few metals that hardly superconduct, or don't, got transitions of up to 12 K."}, "notes": ["The mesh of phonons stands for a supercell 11 Å wide. The electrons' smearing of 0.4 eV, with which the phonons were calculated, can hide a weak charge-density wave. For the sums over the Fermi surface, the phonons and their coupling were interpolated onto a much denser mesh.", "A transition temperature of zero means that none was found down to 0.1 K."], "caution": "Some of these results are doubtful; see the notes after them.", "structure": {"cell": {"a": 6.992, "b": 4.046, "c": 7.092, "beta": 109.23}, "sites": [["Y", "2m", 0.2522, 0, 0.7681], ["Y", "2n", 0.2417, 0.5, 0.2337], ["Si", "1a", 0, 0, 0], ["Se", "1f", 0, 0.5, 0.5], ["Se", "1g", 0.5, 0, 0.5], ["S", "1e", 0.5, 0.5, 0]], "relaxed_in": "r²SCAN", "starting_structure": "a calculated one from the Alexandria database"}, "values": {"electron_phonon_coupling_lambda": 0.3, "lambda_by_the_element_that_moves": {"Y": 0.18, "Si": 0.02, "Se": 0.07, "S": 0.03}, "three_lowest_branches_share_of_lambda_percent": 13, "most_strongly_coupled_share_of_the_zone_that_gives_half_of_lambda_percent": 43, "superconducting_temperature_K": 0.0, "superconducting_temperature_at_other_mu_star_K": {"0.10": 0.1, "0.16": 0}, "superconducting_temperature_anisotropic_K": 0.0, "sommerfeld_coefficient_with_phonon_enhancement_mJ_per_K2_per_mol_of_formula_units": 8.1, "states_of_both_spins_at_fermi_level_per_eV_per_atom": 0.33, "plasma_energy_eV": 4.1, "root_mean_square_fermi_speed_1e6_m_per_s": 0.69, "coupling_weighted_logarithmic_mean_phonon_energy_meV": 18, "coupling_weighted_root_mean_square_phonon_energy_meV": 21, "lambda_times_mean_square_phonon_energy_meV2": 130, "phonon_energy_below_which_half_of_lambda_lies_meV": 17, "highest_phonon_energy_meV": 42}, "ground_state": {"method": "r²SCAN", "program": "dft", "energy_above_hull_meV_per_atom": 6, "magnetic_order": "none"}, "notes_on_the_results": {"notes": ["With an eighth of the points on the mesh for the Fermi surface, λ comes out 1% lower. The full mesh's density of states is within 3% of the converged one. The phonons' own mesh wasn't refined. The phonons were calculated directly at none of the wavevectors that would double the primitive cell, so an instability there could be missed."]}, "run_times": {"this_property": ["r²SCAN single point (8 atoms, 54 k-points): 10 s on 4 vCPUs (Intel Xeon).", "r²SCAN single point (8 atoms, 432 k-points): 12 s on 16 vCPUs (Intel Xeon).", "r²SCAN relaxation (8 atoms, 224 k-points, 2 steps): 10 s on 16 vCPUs (Intel Xeon).", "r²SCAN DFPT electron–phonon coupling with its ground state, Boltzmann resistivity and Eliashberg equations (8 atoms, 243 k-points, 9-point q-mesh, 4,608-point fine k- and q-mesh): 19 min on 60 vCPUs (Intel Xeon).", "Together these used 19 vCPU-hours."]}}